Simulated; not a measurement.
{"formula": "MnPS", "space_group": "Pmn2_1", "property": "altermagnetism and spin splitting", "method": {"name": "r²SCAN", "program": "dft", "known_error": "Its classing of a given order agreed with a second analysis for all 137 antiferromagnets in our tests, so it is as sure as the calculated order and structure."}, "notes": ["These values belong to the calculated collinear order, which may well not be the real one, and another order would have others.", "The remaining notes are on the crystal's structure and ground state.", "r²SCAN can give a metal moments that are too large, or that the real one lacks, and can choose the wrong order.", "r²SCAN's large moments on Mn made several metals' volumes over 5% too large in our tests."], "caution": "The crystal's structure or ground state is in some doubt; see the notes after the results.", "values": {"is_altermagnet": false, "largest_spin_moment_within_a_sphere_μB": 3.71, "best_other_order_less_best_altermagnet_meV_per_magnetic_atom": -97}, "structure": {"cell": {"a": 3.598, "b": 4.841, "c": 5.994}, "sites": [["Mn", "2a", 0, 0.2552, 0], ["P", "2a", 0, 0.4274, 0.3893], ["S", "2a", 0, 0.0785, 0.6069]], "relaxed_in": "r²SCAN", "starting_structure": "a calculated one from the Alexandria database"}, "ground_state": {"method": "r²SCAN", "program": "dft", "energy_above_hull_meV_per_atom": 210, "magnetic_order": "antiferromagnetic", "kind_of_order_is_decided_in_this_method": false}, "notes_on_the_results": {"notes": ["In the calculated order, spins are parallel out to 4.22 Å, and opposed in all of the Mn–Mn pairs at 4.28 Å and in all at 4.84 Å. The real crystal's pattern can be another.", "It isn't an altermagnet, since a translation takes one spin's atoms to the other's, which makes the two spins' bands the same at every k-point. Of the orders that were searched, the best altermagnet lies 97 meV per Mn higher.", "The remaining notes are on the crystal's structure and ground state.", "The crystal's relaxation moved far from the starting structure.", "The magnetic order is undecided, since the lowest states are too close to rank with confidence."]}}